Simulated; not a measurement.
{"formula": "SrGe2F6", "space_group": "C2/c", "property": "phonon spectrum", "method": {"name": "harmonic phonons by finite displacements in r²SCAN", "program": "The DFT code for the forces and phonopy 4.13 for the interpolation, with our own scripts for the force constants and sums", "known_error": "In our tests of r²SCAN on insulators without moments, the highest optical frequency at Γ, without any longitudinal shift, was typically 1.3% from the measured one (91 crystals) and the entropy at 298 K 1.2% (62), with nine in ten within about 6 and 4%, but one soft polar mode was 30% too low."}, "notes": ["The force constants are from frozen waves at 6 distinct wavevectors, on a superlattice that is at least 15 Å across.", "The LO–TO splitting is from Born charges and ε∞ found by perturbation theory with r²SCAN.", "The optical frequencies at Γ are without the shift of the longitudinal modes.", "The sums over the modes are given whether or not the crystal survives to each temperature, and leave out anharmonicity and thermal expansion.", "An instability between the calculated wavevectors could be missed, as could a weak one to a uniform strain.", "The Debye temperature is that of a Debye spectrum with the same mean frequency, and can lie far from the usual one, which rests on the sound waves.", "Wavevectors q are in the reciprocal axes of the conventional cell. After ≡ comes the shortest equivalent one.", "The remaining notes are on the crystal's structure and ground state.", "The gap of a halide in r²SCAN is typically 25 to 35% too narrow, by our tests."], "caution": "Some of these results are doubtful; see the notes after them.", "values": {"has_imaginary_modes": false, "highest_frequency_cm-1": 566, "optical_frequencies_at_gamma_cm-1": [32, 40, 52, 53, 57, 63, 69, 71, 73, 74, 76, 92, 98, 105, 105, 115, 122, 123, 128, 167, 171, 179, 180, 182, 201, 203, 204, 224, 229, 235, 240, 248, 265, 270, 272, 308, 324, 344, 349, 370, 399, 405, 413, 451, 457, 470, 477, 492, 517, 542, 558], "highest_longitudinal_frequency_at_gamma_cm-1": 565, "frequencies_at_zone_boundary_cm-1": {"q = (1, 0, 0) ≡ (0, 1, 0)": [18, 29, 35, 39, 52, 58, 59, 59, 71, 78, 85, 94, 95, 98, 100, 106, 116, 118, 119, 120, 124, 125, 154, 161, 163, 173, 189, 190, 200, 202, 228, 231, 233, 240, 253, 263, 271, 280, 318, 318, 338, 350, 376, 394, 410, 424, 452, 462, 473, 504, 507, 536, 544, 562], "q = (1/2, 1/2, 0)": [20, 33, 34, 40, 43, 55, 55, 65, 67, 70, 81, 81, 92, 97, 98, 106, 108, 118, 120, 123, 127, 133, 161, 164, 167, 173, 176, 179, 209, 213, 224, 227, 237, 237, 254, 260, 278, 279, 328, 328, 338, 346, 398, 402, 407, 408, 455, 457, 470, 484, 512, 539, 546, 558], "q = (1/2, 1/2, 1/2)": [21, 29, 30, 34, 41, 53, 55, 61, 62, 71, 71, 80, 94, 95, 98, 105, 107, 113, 118, 118, 126, 134, 162, 165, 172, 172, 190, 193, 201, 205, 228, 231, 236, 238, 253, 267, 269, 274, 312, 322, 341, 350, 391, 398, 408, 410, 454, 459, 468, 493, 504, 535, 556, 559], "q = (0, 0, 1/2)": [25, 25, 38, 38, 46, 46, 50, 50, 63, 63, 76, 76, 82, 82, 100, 100, 109, 109, 121, 121, 135, 135, 163, 163, 172, 172, 183, 183, 214, 214, 224, 224, 241, 241, 254, 254, 280, 280, 333, 333, 341, 341, 383, 383, 406, 406, 457, 457, 481, 481, 521, 521, 561, 561], "q = (1, 0, 1/2)": [25, 25, 44, 44, 55, 55, 60, 60, 75, 75, 95, 95, 96, 96, 107, 107, 114, 114, 122, 122, 133, 133, 158, 158, 166, 166, 170, 170, 209, 209, 225, 225, 236, 236, 257, 257, 280, 280, 327, 327, 338, 338, 384, 384, 433, 433, 456, 456, 474, 474, 504, 504, 563, 563]}, "dispersion_cm-1": {"(ζ, 0, 0)": {"ζ = 0": [0, 0, 0, 32, 40, 53, 53, 57, 63, 69, 71, 73, 74, 76, 92, 105, 105, 106, 115, 122, 124, 128, 167, 171, 179, 180, 182, 201, 204, 212, 227, 229, 235, 240, 250, 265, 270, 272, 324, 332, 344, 349, 399, 405, 413, 420, 451, 457, 471, 477, 517, 527, 542, 558], "ζ = 1/2*": [29, 32, 38, 39, 52, 57, 59, 63, 68, 68, 81, 83, 87, 92, 93, 101, 111, 111, 119, 120, 127, 137, 163, 165, 170, 173, 176, 179, 211, 212, 222, 230, 236, 237, 254, 260, 277, 281, 327, 330, 339, 344, 394, 398, 407, 423, 456, 458, 471, 481, 519, 521, 552, 557], "ζ = 1": [18, 29, 35, 39, 52, 58, 59, 59, 71, 78, 85, 94, 95, 98, 100, 106, 116, 118, 119, 120, 124, 125, 154, 161, 163, 173, 189, 190, 200, 202, 228, 231, 233, 240, 253, 263, 271, 280, 318, 318, 338, 350, 376, 394, 410, 424, 452, 462, 473, 504, 507, 536, 544, 562]}, "(0, ζ, 0)": {"ζ = 0": [0, 0, 0, 32, 40, 53, 57, 59, 63, 69, 71, 73, 74, 76, 96, 99, 105, 105, 115, 122, 123, 128, 167, 171, 179, 182, 201, 202, 203, 204, 224, 229, 235, 240, 248, 270, 272, 274, 308, 324, 344, 352, 370, 399, 409, 413, 451, 457, 470, 492, 509, 542, 558, 562], "ζ = 1/2*": [17, 24, 34, 35, 43, 58, 59, 63, 66, 73, 77, 79, 88, 89, 97, 98, 102, 108, 116, 120, 127, 129, 160, 168, 174, 184, 189, 195, 203, 203, 227, 231, 231, 241, 250, 268, 271, 278, 311, 323, 341, 351, 372, 397, 409, 419, 450, 462, 467, 501, 509, 538, 551, 563], "ζ = 1": [18, 29, 35, 39, 52, 58, 59, 59, 71, 78, 85, 94, 95, 98, 100, 106, 116, 118, 119, 120, 124, 125, 154, 161, 163, 173, 189, 190, 200, 202, 228, 231, 233, 240, 253, 263, 271, 280, 318, 318, 338, 350, 376, 394, 410, 424, 452, 462, 473, 504, 507, 536, 544, 562]}, "(0, 0, ζ)": {"ζ = 0": [0, 0, 0, 33, 40, 53, 53, 57, 64, 69, 71, 73, 74, 76, 92, 105, 105, 115, 115, 122, 128, 128, 171, 171, 179, 180, 182, 201, 204, 205, 226, 229, 235, 240, 248, 265, 270, 272, 324, 339, 344, 349, 370, 399, 405, 413, 451, 457, 472, 477, 517, 542, 558, 564], "ζ = 1/4*": [19, 24, 27, 35, 40, 49, 51, 58, 65, 66, 68, 74, 78, 79, 96, 101, 103, 115, 116, 127, 129, 132, 167, 170, 175, 177, 182, 188, 205, 214, 224, 227, 237, 242, 250, 260, 276, 276, 327, 339, 340, 346, 374, 393, 404, 411, 456, 457, 476, 480, 514, 536, 561, 562], "ζ = 1/2": [25, 25, 38, 38, 46, 46, 50, 50, 63, 63, 76, 76, 82, 82, 100, 100, 109, 109, 121, 121, 135, 135, 163, 163, 172, 172, 183, 183, 214, 214, 224, 224, 241, 241, 254, 254, 280, 280, 333, 333, 341, 341, 383, 383, 406, 406, 457, 457, 481, 481, 521, 521, 561, 561]}}, "density_of_states": {"bin_width_cm-1": 40, "percent_of_modes": [6, 15, 14, 6, 11, 10, 8, 1, 7, 3, 4, 6, 4, 4, 1]}, "mean_frequency_cm-1": 225, "mean_frequency_by_element_cm-1": {"Sr": 129, "Ge": 178, "F": 257}, "debye_temperature_of_the_mean_frequency_K": 432, "widest_gap_cm-1": 26, "branch_groups": [{"branches": 22, "range_cm-1": [0, 141], "kinetic_energy_percent": {"F": 48, "Ge": 34, "Sr": 18}}, {"branches": 8, "range_cm-1": [154, 216], "kinetic_energy_percent": {"F": 67, "Sr": 21, "Ge": 13}}, {"branches": 8, "range_cm-1": [222, 282], "kinetic_energy_percent": {"F": 85}}, {"branches": 4, "range_cm-1": [308, 352], "kinetic_energy_percent": {"F": 86, "Ge": 13}}, {"branches": 12, "range_cm-1": [370, 566], "kinetic_energy_percent": {"F": 81, "Ge": 19}}], "zero_point_energy_meV_per_atom": 41.9, "vibrational_free_energy_meV_per_atom": {"50 K": 41, "100 K": 36, "200 K": 17, "298 K": -11, "600 K": -140, "1000 K": -368}, "vibrational_entropy_J_per_K_mol_atoms": {"50 K": 5.3, "100 K": 12.4, "200 K": 23.8, "298 K": 32.0, "600 K": 48.3, "1000 K": 60.7}, "isochoric_heat_capacity_J_per_K_mol_atoms": {"50 K": 7.4, "100 K": 13.3, "200 K": 19.4, "298 K": 21.9, "600 K": 24.1, "1000 K": 24.6}, "isochoric_specific_heat_at_298_K_J_per_g_K": 0.569, "mean_on_site_force_constant_N_per_m": {"Sr": 111, "Ge": 247, "F": 101}, "rms_displacement_along_one_axis_at_298_K_Å": null, "rms_displacement_along_one_axis_at_0_K_Å": null, "rms_displacement_by_axis_at_298_K_Å": null}, "structure": {"cell": {"a": 10.221, "b": 11.453, "c": 7.892, "beta": 132.78}, "sites": [["Sr", "4e", 0, 0.0772, 0.25], ["Ge", "8f", 0.1314, 0.3818, 0.1392], ["F", "8f", 0.1193, 0.0897, 0.6774], ["F", "8f", 0.1726, 0.2333, 0.259], ["F", "8f", 0.1812, 0.4427, 0.3958]], "relaxed_in": "r²SCAN", "starting_structure": "a calculated one from the Alexandria database"}, "ground_state": {"method": "r²SCAN", "program": "dft", "energy_above_hull_meV_per_atom": 87, "magnetic_order": "none"}, "notes_on_the_results": {"notes": ["No mode is imaginary at the wavevectors that were calculated. Between them the interpolation dips to 4i cm⁻¹ in a few modes, which is probably its own error. Calculated directly at q = (1/6, 1/6, −1/6), where it gave 4i, the lowest mode is 9 cm⁻¹.", "The zone's boundary is listed only where a wave doubles the cell. The softest mode there has 55% of its kinetic energy on Ge, 28% on F and 17% on Sr.", "The displacements are unsettled and may be far off, and the sums at 50 to 200 K are less sure than the rest, since they rest on the longest waves, which the interpolation makes too soft.", "The dispersion's lines are in the reciprocal axes of the conventional cell, and run from Γ up to the wave that doubles the primitive cell. A point with * is interpolated, which is least sure for the lowest branches, and can make a real mode imaginary. At ζ = 0 the longitudinal modes have their shift for that direction. Here the interpolation may well make the lowest modes too soft."]}, "run_times": {"this_property": ["r²SCAN single point, 30 runs (18 atoms): from 17 s (32 k-points) to 49 s (54 k-points) on 4 vCPUs, summing to 11 min.", "r²SCAN single point, 123 runs: from 8 s (36 atoms, 16 k-points) to 3.2 min (108 atoms, 9 k-points) on 16 vCPUs, summing to 73 min.", "r²SCAN DFPT permittivity and Born charges with their ground state (18 atoms, 3×3×3 k-mesh, further k-points of its own for the field's response): 13 s on 16 vCPUs (AMD EPYC).", "phonopy, phonon spectrum and thermal properties from given force constants (18 atoms): 5 s on 4 vCPUs (AMD EPYC).", "phonopy, phonon density of states from given force constants (18 atoms): 2 s on 4 vCPUs (AMD EPYC).", "phonopy, phonon dispersion from given force constants (18 atoms): 2 s on 4 vCPUs (AMD EPYC).", "Together these used 20 vCPU-hours."]}}